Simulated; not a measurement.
{"what": "The least recoil energy that knocks SiF(OH) off a surface, as in sputtering and in the ion step of plasma atomic layer etching", "surface": "bare α-quartz SiO₂(0001), closed by siloxane bridges, then modified (added HF: 5 in the cell, or 3.5 per nm²)", "kick": "It's given to the group SiF(OH), led by its Si, along the outward normal. All its atoms get the same velocity, whereas a real collision usually hits one. Of a recoil of the Si alone, only 44% would be the motion of the group as a whole, so its threshold could be quite different.", "series": "Other records change the material, its ending, the modifier, its coverage, the kicked atoms or the angle.", "method": "Born–Oppenheimer molecular dynamics in plane-wave PAW DFT, with r²SCAN in VASP, a cutoff of 400 eV and no dipole correction. It has Γ alone, Gaussian smearing of 0.08 eV, whose free energy it follows, and the PAW files F, H, O and Si.", "search": "The kicked atoms are given one common velocity, and the rest start still, at 0 K. Velocity Verlet moves them on VASP's forces, with no thermostat and a time step that keeps each move under about 0.1 Å. As bonds stretch, the electrons are solved again from spin-polarised starts, and a lower state is taken. A trial near the threshold then goes back to about where that state became the lower. The energy that it still gains is added to the outward motion of the kicked atoms and their ligands. A trial ends once the leading atom has turned back, or has come clear, with whatever it carries, by 2.5 Å more than the covalent radii's sum and at least 4 Å, or by 0.8 Å less once it's over the whole slab and pulled by under 0.2 eV/Å. One that does neither in 1.6 ps or 700 steps, or that nears the slab's next image, counts as not leaving. One that is clear counts as leaving if it has energy to spare. That is its kinetic energy along the normal, less the binding that remains and the numerical drift of the total energy, of which a hot molecule, or one with atoms that weren't kicked, is charged only its rise's share. The binding comes from the slab and the fragment calculated apart, each neutral and as it stands. Kicks are tried until one that takes it off and one that doesn't lie within 6%. That assumes that a stronger kick never does less, which can fail where the atom runs into others or can take them with it. Where that seemed likely, a weaker kick was tried too.", "limits": "This is one site and one direction, and counts only the first flight. What leaves is taken to be neutral, and the electrons stay in their lowest state that was found. Their total spin is free to change, which a real flight may be too quick for, and would then cost more. There are no vibrations, which would spread the threshold, and no spin–orbit coupling, which would lower it for a heavy open-shell atom. It isn't the ion energy at which sputtering begins, since an ion passes on only part of its energy, and that has to be turned outwards.", "check_against_measurements": "Three thresholds in r²SCAN were checked against electron-beam damage. A threshold's largest part is the energy to free an atom, which was checked by 24 elements' cohesive energies, without zero-point or spin–orbit terms. In r²SCAN those are a mean of 0.36 eV (6%) off, and the differences between elements 0.51 eV (25%), of which 94% have the right sign. The three thresholds meet the marks that were set beforehand, and those differences miss theirs, of 20%. Neither check has a surface of this sort, so it's unchecked.", "slab": "F₅H₁₉O₇₇Si₃₅, over 144 Å². The slab was cut from the bulk crystal, with five planes of Si. Its lowest layers are held at the bulk's places, and their cut bonds are capped with OH. Its top was annealed with the learned potential PET-MAD-S 1.6, and r²SCAN+rVV10 then chose among several forms. Of the surface before its modification: Its highest filled level lies at its back. The modified layer is the lowest, in r²SCAN+rVV10 in our DFT code, of those that learned potentials proposed after 7,066 trial structures. A plasma leaves a layer that is less ordered, and often thicker. Its lattice is r²SCAN+rVV10's, from our DFT code. Its free atoms were relaxed in r²SCAN in VASP, to a largest force of 0.03 eV/Å.", "threshold_in_r²SCAN": {"eV": 19.6, "between_eV": [18.76, 19.79], "found": "where the spare energy vanishes, by interpolation", "the_Si_leaves_just_above_it_as": "SiFO(OH)"}, "the_kicked_atoms": {"about": "In r²SCAN, before the kick. Bonds are judged by distance, up to 1.25 times the covalent radii's sum, but none is counted between a compound's cations, and only one for an H on a non-metal. Bader's charges scatter by about 0.1 e between like atoms.", "kicked_mass_Da": 64.1, "depth_of_the_Si_under_the_highest_atom_Å": 2.08, "bonds_to_the_rest_Å": {"Si–O": [1.61, 1.61]}, "bonds_within_the_group_Å": {"Si–O": [1.61], "Si–F": [1.6], "O–H": [0.97]}, "Bader_charges_e": {"the_kicked_Si": 3.24, "the_whole_group": 1.61, "mean_of_the_atoms_that_hold_it": {"O": -1.62}}, "the_slab's_gap_on_these_k_points_eV": 6.51}, "frozen_removal_energy": {"about": "The energy to take the kicked atoms far away with every atom frozen, theirs and the slab's, as single points on the r²SCAN structure. The slab and the free atoms are each neutral, and each the lowest that a few starting spins led to. The other methods start from r²SCAN's electronic states, and only rVV10 has long-range dispersion. Nothing relaxes, so it's more than a desorption energy.", "eV": {"r²SCAN": 11.09, "r²SCAN+rVV10": 11.34, "PBEsol": 11.05, "RPBE": 9.74, "HSE06": 10.8}, "the_methods": "agree that it costs energy", "spread_eV": 1.6, "spread_%_of_r²SCAN's": 14.4, "moments_in_r²SCAN_μB": {"free SiF(OH)": 0, "the slab that is left": 2.0}}, "trials_in_r²SCAN": [{"kick_eV": 15.83, "outcome": "the Si turned back", "after_fs": 76, "steps_calculated": 54, "highest_rise_of_the_group's_centre_Å": 1.93, "drift_of_the_total_energy_%_of_the_kick": 1.3}, {"kick_eV": 18.76, "outcome": "SiFO(OH) comes clear, but would fall back", "after_fs": 667, "steps_calculated": 535, "highest_rise_of_the_group's_centre_Å": 4.58, "binding_that_remains_eV": 0.18, "spare_eV": -0.32, "drift_of_the_total_energy_%_of_the_kick": 8.9}, {"kick_eV": 19.79, "outcome": "SiFO(OH) leaves", "after_fs": 222, "steps_calculated": 166, "highest_rise_of_the_group's_centre_Å": 3.69, "kinetic_energy_along_the_normal_eV": 0.32, "binding_that_remains_eV": 0.09, "spare_eV": 0.08, "gained_by_changes_of_spin_state_eV": 0.03, "drift_of_the_total_energy_%_of_the_kick": 2.9}], "the_slowest_flight_that_left": {"about": "In r²SCAN, after the kick of 19.79 eV. The rise, the kinetic energy and the pull are along the normal, for the centre of mass of the kicked atoms with any ligands that hung on them, less any that have broken away. Their moment is that within the PAW spheres, which hold only part of it.", "columns": ["fs", "rise_Å", "kinetic_energy_eV", "the_cell's_potential_energy_eV", "pull_back_eV_per_Å", "moment_μB"], "rows": [[7.01, 0.53, 17.01, 2.51, 8.63, 0.0], [14.2, 1.01, 12.58, 5.8, 9.46, 0.0], [23.18, 1.5, 8.0, 9.1, 8.85, 0.0], [35.92, 2.02, 3.55, 12.44, 8.25, 0.0], [66.17, 2.51, 0.36, 13.88, -10.45, 0.0], [119.6, 3.01, 0.12, 14.1, -4.84, 0.0], [184.09, 3.5, 0.31, 14.26, 1.67, 0.0]], "hardest_pull_eV_per_Å": 9.54, "at_a_rise_of_Å": 0.93, "as_SiFO(OH)_comes_clear": {"angle_from_the_normal_deg": 46, "kinetic_energy_of_its_sideways_motion_eV": 0.35, "kinetic_energy_of_its_rotation_and_vibration_eV": 1.66, "kinetic_energy_of_the_slab_eV": 4.01, "largest_move_of_an_atom_of_the_slab_Å": 1.7}}, "tests_of_the_method": {"The frozen removal energy in r²SCAN on a shifted 2×2 mesh": {"eV": 11.09, "difference_eV": 0.0, "difference_%": 0.0}, "The frozen removal energy in r²SCAN with harder or semicore PAW files at 600 eV": {"eV": 11.03, "difference_eV": -0.06, "difference_%": -0.6}}, "structure": {"about": "In Å, with atoms counted from 0.", "cell": [[12.878, 0.0, 0.0], [-6.439, 11.153, 0.0], [0.0, 0.0, 24.4]], "symbols": ["Si", "Si", "Si", "Si", "Si", "Si", "Si", "O", "O", "O", "O", "O", "O", "O", "O", "O", "O", "O", "O", "O", "O", "Si", "Si", "Si", "Si", "Si", "Si", "Si", "O", "O", "O", "O", "O", "O", "O", "O", "O", "O", "O", "O", "O", "O", "H", "H", "H", "H", "H", "H", "H", "H", "H", "H", "H", "H", "H", "H", "O", "O", "Si", "O", "O", "Si", "O", "O", "Si", "O", "O", "O", "Si", "O", "O", "Si", "O", "O", "Si", "O", "O", "O", "Si", "O", "O", "Si", "O", "O", "Si", "O", "O", "O", "Si", "O", "O", "Si", "O", "O", "Si", "O", "O", "O", "Si", "O", "O", "Si", "O", "O", "Si", "O", "O", "O", "Si", "O", "O", "Si", "O", "O", "Si", "O", "O", "O", "Si", "O", "O", "Si", "O", "O", "Si", "O", "F", "H", "F", "H", "F", "H", "H", "H", "F", "F"], "positions": [[-0.493, 2.562, 3.098], [-1.413, 7.342, 3.098], [4.106, 0.968, 3.098], [3.186, 5.748, 3.098], [2.267, 10.528, 3.098], [7.786, 4.155, 3.098], [6.866, 8.935, 3.098], [0.478, 3.7, 3.697], [-0.442, 8.48, 3.697], [5.077, 2.107, 3.697], [4.157, 6.887, 3.697], [9.677, 0.514, 3.697], [8.757, 5.293, 3.697], [-5.042, 10.073, 3.697], [-2.709, 11.097, 4.291], [2.81, 4.724, 4.291], [1.891, 9.504, 4.291], [7.41, 3.131, 4.291], [6.49, 7.911, 4.291], [-0.869, 1.538, 4.291], [-1.789, 6.317, 4.291], [-3.974, 10.299, 4.89], [1.545, 3.926, 4.89], [0.625, 8.706, 4.89], [6.144, 2.333, 4.89], [5.224, 7.113, 4.89], [10.744, 0.739, 4.89], [-3.054, 5.519, 4.89], [0.299, 1.628, 2.0], [-0.621, 6.408, 2.0], [4.898, 0.035, 2.0], [3.978, 4.815, 2.0], [3.058, 9.595, 2.0], [8.578, 3.222, 2.0], [7.658, 8.001, 2.0], [-1.658, 3.46, 2.441], [-2.578, 8.24, 2.441], [2.942, 1.867, 2.441], [2.022, 6.647, 2.441], [7.541, 0.274, 2.441], [6.621, 5.054, 2.441], [5.701, 9.833, 2.441], [0.004, 0.703, 2.009], [-0.916, 5.483, 2.009], [-1.836, 10.263, 2.009], [3.683, 3.89, 2.009], [2.764, 8.669, 2.009], [8.283, 2.296, 2.009], [7.363, 7.076, 2.009], [10.314, 3.192, 2.192], [-3.484, 7.972, 2.192], [2.035, 1.599, 2.192], [1.115, 6.379, 2.192], [6.634, 0.006, 2.192], [5.714, 4.786, 2.192], [4.794, 9.565, 2.192], [2.015, 2.52, 5.516], [-4.651, 11.128, 6.092], [1.711, 1.463, 6.7], [0.252, 1.654, 7.333], [2.797, 1.668, 7.878], [-0.482, 2.329, 8.605], [0.499, 3.401, 9.309], [2.443, 2.66, 11.032], [-2.044, 0.183, 10.181], [-0.846, 1.152, 9.676], [1.107, 7.298, 5.488], [-5.592, 15.956, 6.091], [0.828, 6.301, 6.729], [-0.539, 6.705, 7.499], [1.989, 6.5, 7.814], [-1.416, 7.511, 8.61], [-0.712, 8.794, 9.299], [0.184, 9.007, 11.732], [-2.897, 5.415, 10.421], [-1.867, 6.438, 9.73], [6.586, 0.904, 5.459], [-0.098, 9.533, 6.078], [6.28, -0.123, 6.659], [4.84, 0.124, 7.337], [7.441, 0.108, 7.751], [4.071, 0.929, 8.517], [5.05, 2.019, 9.183], [6.493, 0.131, 10.341], [2.423, -0.915, 10.294], [3.651, -0.078, 9.706], [5.749, 5.749, 5.611], [-0.971, 14.371, 6.094], [5.505, 4.681, 6.822], [4.148, 5.083, 7.61], [6.627, 4.677, 7.997], [3.229, 5.925, 8.647], [3.936, 7.196, 9.366], [4.835, 7.652, 11.841], [1.611, 3.866, 10.384], [2.667, 4.916, 9.786], [4.797, 10.461, 5.427], [-1.947, 19.098, 6.059], [4.481, 9.441, 6.627], [3.033, 9.689, 7.273], [5.619, 9.65, 7.747], [2.25, 10.496, 8.419], [3.202, 11.591, 9.122], [4.645, 9.74, 10.321], [0.269, 9.656, 10.262], [1.731, 9.478, 9.565], [10.333, 4.13, 5.573], [3.655, 12.715, 6.102], [10.07, 3.039, 6.751], [8.609, 3.216, 7.381], [11.139, 3.127, 7.97], [7.865, 3.865, 8.651], [8.838, 4.905, 9.412], [10.757, 4.172, 11.083], [6.261, 1.733, 10.218], [7.457, 2.687, 9.697], [9.392, 8.882, 5.476], [2.699, 17.509, 6.084], [9.091, 7.847, 6.677], [7.622, 8.06, 7.299], [10.156, 8.081, 7.855], [6.875, 8.91, 8.435], [7.819, 10.04, 9.085], [9.444, 8.928, 10.987], [4.894, 8.121, 10.302], [6.376, 7.947, 9.638], [5.891, 2.222, 11.675], [2.024, 1.849, 11.354], [0.759, 4.617, 11.52], [4.652, 6.735, 12.064], [-3.676, 6.241, 11.555], [8.982, 8.154, 11.331], [11.652, 4.317, 11.421], [0.475, 9.508, 12.499], [-2.476, 0.681, 11.616], [1.682, 0.001, 11.383]], "held_atoms": [0, 1, 2, 3, 4, 5, 6, 7, 8, 9, 10, 11, 12, 13, 14, 15, 16, 17, 18, 19, 20, 21, 22, 23, 24, 25, 26, 27, 28, 29, 30, 31, 32, 33, 34, 35, 36, 37, 38, 39, 40, 41, 42, 43, 44, 45, 46, 47, 48, 49, 50, 51, 52, 53, 54, 55], "kicked_atoms": [74, 113, 132, 130], "direction_of_the_kick": [0, 0, 1], "moves_of_over_0.2_Å_by_the_end_of_the_trial_at_19.79_eV": {"O 57": [0.21, -0.04, 0.13], "O 59": [0.06, -0.18, 0.2], "Si 61": [-0.02, -0.17, 0.17], "O 62": [-0.03, -0.36, 0.4], "O 63": [0.27, 0.2, 0.29], "Si 64": [-0.04, -0.18, 0.2], "O 65": [-0.16, -0.14, 0.09], "O 66": [0.26, 0.04, -0.18], "Si 68": [0.29, 0.09, -0.07], "O 69": [0.2, 0.29, -0.23], "O 70": [0.21, 0.06, -0.02], "Si 71": [0.47, 1.01, -1.02], "O 72": [-0.01, 0.41, -0.27], "O 73": [0.05, -0.27, -0.15], "Si 74": [1.11, 1.84, 4.18], "O 75": [1.31, 1.99, 5.12], "O 77": [-0.13, -0.04, 0.14], "Si 78": [0.02, 0.19, 0.1], "O 79": [0.07, -0.1, 0.18], "Si 81": [-0.15, -0.2, 0.13], "O 82": [-0.09, -0.42, 0.31], "O 83": [0.39, -0.12, 0.08], "Si 84": [-0.27, -0.05, 0.08], "O 85": [-0.21, -0.38, -0.13], "O 87": [-0.26, -0.09, -0.15], "O 90": [0.02, -0.41, -0.31], "O 92": [0.07, -0.23, 0.23], "O 95": [-0.16, -0.19, -0.24], "O 99": [0.13, 0.18, -0.08], "O 100": [-0.02, -0.2, 0.0], "O 102": [-0.11, -0.17, 0.31], "O 103": [0.05, -0.15, 0.14], "Si 104": [0.16, -0.12, -0.05], "O 105": [0.06, -0.31, -0.21], "O 107": [0.32, -0.04, 0.13], "O 109": [0.05, -0.63, 0.1], "Si 111": [0.12, -0.12, -0.2], "O 112": [0.12, 0.03, -0.85], "O 113": [0.21, 1.69, 4.19], "O 117": [0.24, 0.03, 0.05], "O 119": [0.14, 0.11, 0.09], "O 120": [0.18, 0.22, -0.22], "O 122": [-0.41, 0.17, 0.19], "O 123": [-0.48, -0.21, -0.15], "F 126": [0.15, -0.33, 0.07], "H 127": [0.5, 0.12, 0.31], "F 128": [0.19, 0.14, 0.06], "F 130": [0.29, 1.08, 2.57], "H 131": [-0.71, -0.1, -0.34], "H 132": [-1.23, 0.93, 3.35], "H 133": [0.17, -1.59, -0.59], "F 134": [0.01, -0.13, 0.19], "F 135": [0.13, 0.13, 0.1]}}, "run_times": ["r²SCAN relaxation in VASP (136 atoms): 1,536 s on 32 vCPUs (AMD EPYC).", "single point in VASP (r²SCAN), 8 runs (131 to 136 atoms): 96 to 847 s each on 32 vCPUs (AMD EPYC, Intel Xeon).", "single points of a free atom or molecule in VASP, in several spin states (r²SCAN), 4 runs (4 to 5 atoms): 54 to 114 s each on 16 vCPUs (AMD EPYC, Intel Xeon).", "a leg of a r²SCAN trajectory in VASP, 9 runs (136 atoms): 1,522 to 5,097 s each on 32 vCPUs (AMD EPYC, Intel Xeon).", "single points in VASP (r²SCAN, r²SCAN+rVV10, PBEsol, RPBE), 2 runs (132 to 136 atoms): 122 to 624 s each on 32 vCPUs (AMD EPYC, Intel Xeon).", "single points of a free atom or molecule in VASP, in several spin states (r²SCAN, r²SCAN+rVV10, PBEsol, RPBE) (4 atoms): 88 s on 16 vCPUs (AMD EPYC).", "r²SCAN single point in VASP, with Bader's charges by critic2 (136 atoms): 120 s on 32 vCPUs (Intel Xeon).", "single points in VASP (r²SCAN, HSE06), 2 runs (132 to 136 atoms): 497 to 1,073 s each on 32 vCPUs (AMD EPYC).", "single points of a free atom or molecule in VASP, in several spin states (r²SCAN, HSE06) (4 atoms): 86 s on 16 vCPUs (AMD EPYC)."]}